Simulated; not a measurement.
{"formula": "FeGeS", "space_group": "P2_1/c", "property": "relaxed structure and formation energy", "method": {"name": "r²SCAN", "program": "dft", "known_error": "On compounds other than oxides and halides in our tests, it missed measured formation enthalpies by 0.06 eV per atom and volumes by 1.6% on average. Its competing phases and elements may have used any of our builds. Put on one zero, their energies agreed within 0.13 meV per atom in nine of ten, but about one magnetic run in fifty ended in another state."}, "notes": ["A learned potential took the relaxation's first steps, and DFT finished it. No distortion of lower symmetry was looked for, except any that an order of spins or orbitals brings, so the crystal may be unstable against one.", "The hull is built from a list of measured and predicted phases of these elements, in the same method. Most of those were relaxed by a learned potential and then loosely by DFT, which in a few left the potential's cell as it was.", "In our tests the cohesive energies of 22 transition metals missed by 0.4 eV per atom on average, and a compound carries its elements' errors in proportion.", "Our list of phases has no other structure of this formula, so none was compared."], "caution": "Some of these results are doubtful; see the notes after them.", "values": {"formation_energy_eV_per_atom": -0.182, "energy_above_hull_meV_per_atom": 185, "cohesive_energy_eV_per_atom": 4.01, "band_gap_eV": 0.53, "gap_is_direct": false, "least_direct_gap_eV": 0.63, "density_g_per_cm3": 6.35, "volume_Å3_per_atom": 13.99, "magnetic_order": "none", "dimensions_of_bonding": 3, "is_polar": false, "nearest_neighbours_Å": {"Fe–S": 2.21, "Fe–Ge": 2.32}, "neighbours": {"Fe": "3 S (1 at 2.21, 1 at 2.23 and 1 at 2.29 Å), 3 Ge (1 at 2.32, 1 at 2.37 and 1 at 2.40 Å) and 1 Fe at 2.65 Å", "Ge": "3 Fe (1 at 2.32, 1 at 2.37 and 1 at 2.40 Å) and 3 S (1 at 2.44, 1 at 2.82 and 1 at 2.83 Å) [3 more S at 3.19 to 3.22 Å]", "S": "3 Fe (1 at 2.21, 1 at 2.23 and 1 at 2.29 Å) and 3 Ge (1 at 2.44, 1 at 2.82 and 1 at 2.83 Å)"}, "shortest_distances_of_other_pairs_Å": {"Ge–Ge": 3.14}, "lowest_mixture_of_other_formulas": [{"formula": "FeS", "space_group": "P4/nmm", "share_of_atoms": 0.667, "formation_energy_eV_per_atom": -0.55, "structure_is_from": "the Materials Project"}, {"formula": "Ge", "share_of_atoms": 0.333}], "energy_above_that_mixture_meV_per_atom": 185}, "structure": {"cell": {"a": 5.644, "b": 5.826, "c": 5.816, "beta": 118.6}, "sites": [["Fe", "4e", 0.2299, 0.0118, 0.4905], ["Ge", "4e", 0.3398, 0.6491, 0.6786], ["S", "4e", 0.1583, 0.1249, 0.8181]], "relaxed_in": "r²SCAN", "before_relaxation": {"source": "a calculated one from the Alexandria database", "space_group": "P2_1/c", "cell": {"a": 5.663, "b": 5.836, "c": 5.864, "beta": 118.4}, "sites": [["Fe", "4e", 0.2282, 0.0146, 0.4878], ["Ge", "4e", 0.3404, 0.6508, 0.6778], ["S", "4e", 0.1588, 0.1275, 0.8167]]}}, "notes_on_the_results": {"notes": ["With a gap as narrow as this crystal's, r²SCAN can put the wrong valley lowest, as it does in Ge.", "Through its 3 S, Fe shares an edge with 1 Fe, and corners with 4 Fe (Fe–S–Fe 125 to 126°) and 9 Ge. Through its 3 S, Ge shares edges with 2 Ge, and corners with 9 Fe and 2 Ge (Ge–S–Ge 174°).", "The formation energy is relative to ferromagnetic bcc Fe, diamond Ge and orthorhombic S₈.", "The relaxed crystal is itself among the listed phases, one from Alexandria.", "No moments survive from a start with parallel spins. The first, coarse run had moments, which died in the relaxation.", "The band gap is indirect, from a point near k = (0.3, 0.38, −0.1) to a point near k = (0.52, 0.01, −0.27). The least direct gap lies at a point near k = (0.57, 0, −0.28). Here k is in the reciprocal axes of the conventional cell.", "At its size, the gap in r²SCAN is typically 20 to 40% too narrow, by our tests, and can be under half the real one."]}, "run_times": {"relaxation_and_ground_state": ["The learned potential PET-OMat, first guess at the structure, which DFT may not use (12 atoms): 10 s on 4 vCPUs (AMD EPYC).", "r²SCAN single point, 3 runs (12 atoms): from 19 s (60 k-points, spin-polarised) to 22 s (256 k-points) on 4 vCPUs (AMD EPYC), summing to 61 s.", "r²SCAN relaxation, 2 runs (12 atoms, 240 k-points, spin-polarised, 7 steps): 31 to 34 s each on 16 vCPUs (AMD EPYC).", "r²SCAN single point with band energies, 2 runs (12 atoms, 128 k-points): 9 s (bands at 71 k-points) and 15 s (bands at 245 k-points) on 16 vCPUs (AMD EPYC).", "r²SCAN single point with band energies (12 atoms, 128 k-points, bands at 34 k-points): 16 s on 4 vCPUs (AMD EPYC).", "Together these used 30 vCPU-minutes."]}}